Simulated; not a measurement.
{"film": "organosilicate glass (SiCOH) with CH₂ as a quarter of its bridges", "gas": "NH₃", "bond": "Si–C", "reaction": "Si–C + NH₃ → Si–NH₂ + H–C", "method": "Plane-wave PAW DFT in VASP 6.6.1, at Γ, in fixed periodic cells with one molecule and no spin. The learned potential PET-MAD, with D3(BJ), proposed paths from each bond's roomiest sides, chose the bonds that DFT repeats, and chose the optimiser's steps. r²SCAN+rVV10 converged every minimum and saddle on its own forces at 400 eV, and relaxed down both sides of each saddle. Vibrations, and the energies that an outcome or a doubt quotes, are also at those settings. The other energies are single points at those structures, at 600 eV and with harder PAW datasets for most non-metals, in r²SCAN+rVV10, r²SCAN, rev-vdW-DF2 and PBE0-D3(BJ), of which the last three may prefer other structures. The top and the products were also tried as a triplet and with opposed spins, in r²SCAN+rVV10.", "cells": "The film is modelled by 5 periodic cells, with no surface, which were chosen from 12 for a low energy and a wide gap. Each was built from chosen groups, with no dangling bond, by Wooten, Winer and Weaire's bond switching on our own rough springs, at a chosen 1.75 g/cm³, so its chemistry is assumed, and a deposited film has more defects. The learned potential PET-MAD-S 1.6 then relaxed each, with or without a brief anneal, and kept whichever of 50 or more local disturbances lowered it, and r²SCAN+rVV10 relaxed it to zero stress. This record uses 3 of them, with their atoms relaxed again in VASP.", "atoms_in_a_cell": {"Si": 32, "C": 16, "O": 48, "H": 32}, "check_against_measurements": "These reactions missed our check against the literature, which is thin, and covers only H₂O and H₂ at Si–O, Ge–O, Si–Si and Si–N. With zero-point energies, r²SCAN+rVV10's lowest energies of reaction were 0.5 to 1.6 eV under four measured enthalpies, in silica, a sodium silicate and amorphous silicon, with one sign right. That mean error of 1.1 eV, or 530% of their size, misses both our first mark of 35% and the looser 0.3 eV that replaced it. Looking afterwards, we found each measured value between our lowest and typical ones, so these quickly made cells' most strained bonds are probably weaker than those that such measurements see. Only two of three measured orders were right, as H₂ came out harder to free from silicon than from its nitride. Two barriers met their mark of 25% on average, which says little: H₂'s release from silicon was 36% too high, and SiO₂'s typical barrier for H₂O matched a value that a model only extrapolates from the growth of cracks.", "known_errors": "In 14 such reactions of small molecules, all four functionals put the top too low against CCSD(T), by 0.16 to 0.23 eV on average (12 to 18%). So their agreement doesn't bound the error, and a rate may be 10³ to 10⁴ times too high at 25 °C, though tunnelling would raise the true one. Their energies of reaction were 0.03 to 0.05 eV off (4 to 8%). At 26 bonds in films, none of them a sulphide or selenide, our second DFT code agreed in r²SCAN+rVV10 to about 0.01 eV (1 to 2%). So did a 2×2×2 mesh, but for In₂O₃ and silicon's Si–Si, where it was 0.05 to 0.08 eV higher (3 to 13%). The search can miss the molecule's lowest pose near a bond, which leaves a barrier too low. The rest is by the learned potential. In a cell twice as wide, tops moved by 0.05 eV on average (3%) and products by 0.08 eV (13%), mostly down. The choice of random bonds leaves a typical value unsure by about 0.2 eV (11% of a top, and 27% of an energy of reaction), and a lowest value depends on these cells' few most strained bonds. In eight cases of silicon's compounds with no metal, a search with twice the effort moved no lowest or median top or energy of reaction by over 0.07 eV (7% of their mean size).", "definitions": "The molecule H–Y splits across one of the film's bonds M–X, to give M–Y and X–H. Here M is Si, X is C, and Y is the molecule's N. Energies over the free gas include the strain of making room in a cell of fixed volume, which a surface would spare, and which can outweigh the bonds' own energies in a dense film or for a large molecule. The molecule reacts alone, inside the film. A second molecule, a surface, a charge or a radical can lower the barrier greatly. Other reactions, as where H goes to an atom that isn't bonded to M, weren't searched, and may be easier or end lower. These products too may lie lower once they have moved further apart. The top is the path's highest saddle, and the barrier counts from the lowest minimum found before it, which is usually the intact molecule near the bond or bound to M. Its way through the film to that minimum isn't included, and may be the slower step. The potential also proposed other forms of the molecule and of the products near the path's two ends, and the ways between those and the path weren't followed. The energy of reaction is that of the products' lowest form found. Where the film relaxed lower once the gas was taken away, energies count from that. Rates are for one bond, by harmonic transition-state theory, with no tunnelling or back reaction. Only the molecule, M, X and X's own H vibrate, none more softly than 60 cm⁻¹. A prefactor goes with the barrier as given, and so holds the zero-point term. The rate at 1 bar is the rate once there times the chance that a molecule is there, in equilibrium with an ideal gas, and free energies have each gas at 1 bar. The film needn't last at these temperatures.", "search": "The cells have 96 such bonds. The potential searched 24 at random, and 24 more whose tops or products were their cell's lowest in a quicker look at the rest. At the random ones it found a saddle at 24. Those counts aren't DFT's.", "summary_eV": {"the lowest top over the free gas": {"r²SCAN+rVV10": 1.55, "r²SCAN": 1.77, "rev-vdW-DF2": 1.51, "PBE0-D3(BJ)": 1.54}, "the barrier at the bond with the lowest top": {"r²SCAN+rVV10": 0.75, "r²SCAN": 0.75, "rev-vdW-DF2": 0.73, "PBE0-D3(BJ)": 0.74}, "the lowest energy of reaction": {"r²SCAN+rVV10": -0.66, "r²SCAN": -0.46, "rev-vdW-DF2": -0.58, "PBE0-D3(BJ)": -0.67}, "a typical top over the free gas": {"r²SCAN+rVV10": 2.24, "r²SCAN": 2.45, "rev-vdW-DF2": 2.2, "PBE0-D3(BJ)": 2.31, "note": "It's over 3 bonds."}, "a typical barrier": {"r²SCAN+rVV10": 2.64, "r²SCAN": 2.66, "rev-vdW-DF2": 2.56, "PBE0-D3(BJ)": 2.7, "note": "It's over 3 bonds."}, "a typical energy of reaction": {"r²SCAN+rVV10": 0.2, "r²SCAN": 0.41, "rev-vdW-DF2": 0.29, "PBE0-D3(BJ)": 0.26, "note": "It's over 3 bonds."}}, "methods_agree_on": {"the sign of the lowest energy of reaction": true, "the sign of a typical energy of reaction": true, "the order of the bonds' tops": true, "the order of their energies of reaction": false}, "bonds": [{"cell": 1, "atoms_M_and_X": [9, 35], "chosen_for": "a low top", "outcome": "The path has one saddle. The barrier counts from another minimum of the molecule's, which lies 0.08 eV under the path's start.", "over_the_free_gas_and_the_bare_film_eV": {"before the top": {"r²SCAN+rVV10": -0.37, "r²SCAN": -0.2, "rev-vdW-DF2": -0.37, "PBE0-D3(BJ)": -0.37}, "top": {"r²SCAN+rVV10": 1.63, "r²SCAN": 1.86, "rev-vdW-DF2": 1.65, "PBE0-D3(BJ)": 1.65}, "products": {"r²SCAN+rVV10": -0.44, "r²SCAN": -0.24, "rev-vdW-DF2": -0.33, "PBE0-D3(BJ)": -0.37}}, "barrier_eV": {"r²SCAN+rVV10": 2.0, "r²SCAN": 2.06, "rev-vdW-DF2": 2.02, "PBE0-D3(BJ)": 2.02}, "r²SCAN+rVV10": {"zero-point_energies_to_add_eV": {"before the top": 0.03, "top": 0.02, "products": 0.09}, "top's_imaginary_wavenumber_with_the_rest_of_the_film_held_per_cm": 497, "bare_film": {"M's_neighbours_Å": "O 1.64, O 1.65, C 1.86, C 1.87", "X's_neighbours_Å": "H 1.10, H 1.10, Si 1.86, Si 1.87", "angles_at_X_from_M_degrees": [105, 106, 126], "distances_Å": {"M–X": 1.86}, "Bader_charges": {"M": 3.04, "X": -1.46}, "gap_at_Γ_eV": {"r²SCAN+rVV10": 5.5, "PBE0-D3(BJ)": 7.17}}, "before the top": {"distances_Å": {"M–X": 1.86, "M–Y": 4.93, "Y–H": 1.02, "X–H": 3.65}, "Bader_charges": {"M": 3.04, "X": -1.48, "Y": -1.18, "H": 0.39}, "Y's_neighbours_Å": "H 1.02, H 1.02, H 1.02", "gap_at_Γ_eV": {"r²SCAN+rVV10": 5.03, "PBE0-D3(BJ)": 6.89}}, "top": {"distances_Å": {"M–X": 2.72, "M–Y": 1.82, "Y–H": 1.1, "X–H": 1.74}, "Bader_charges": {"M": 3.05, "X": -1.19, "Y": -1.56, "H": 0.5}, "gap_at_Γ_eV": {"r²SCAN+rVV10": 3.28, "PBE0-D3(BJ)": 4.83}}, "products": {"distances_Å": {"M–X": 3.47, "M–Y": 1.71, "Y–H": 2.56, "X–H": 1.09}, "Bader_charges": {"M": 3.12, "X": -0.72, "Y": -1.65, "H": 0.04}, "Y's_neighbours_Å": "H 1.02, H 1.02, Si 1.71", "gap_at_Γ_eV": {"r²SCAN+rVV10": 5.16, "PBE0-D3(BJ)": 6.96}}, "atoms_about_M_at_the_top_Å": "Si(M) 0.00 0.00 0.00; O 1.01 -0.67 1.06; O -1.42 -0.79 0.34; N(Y) -0.48 1.58 0.77; C 0.21 -0.34 -1.82; H(H) 0.52 1.98 0.62; H 0.47 -1.41 -1.88; H -0.86 1.45 1.71; H -1.15 2.15 0.23; H 1.02 0.22 -2.29; C(X) 1.95 1.86 -0.37; H 2.44 1.02 -0.86; Si -2.84 -0.78 -0.42; H 2.58 2.17 0.48; O 0.39 2.86 -2.59; Si 1.55 3.25 -1.43; O -1.63 3.59 -1.14; O -2.18 3.16 2.51; H 1.15 4.54 0.64; H 4.09 1.30 -2.15; C 0.87 4.70 -0.41; O 2.73 3.84 -2.39", "rates": {"25 °C": {"log10_prefactor_per_s": 10.8, "log10_rate_once_there_per_s": -23.1, "log10_rate_at_1_bar_per_s": -23.3, "its_range_over_the_methods": [-26.8, -23.3], "free_energy_of_reaction_eV": 0.1}, "400 °C": {"log10_prefactor_per_s": 10.1, "log10_rate_once_there_per_s": -4.9, "log10_rate_at_1_bar_per_s": -7.6, "its_range_over_the_methods": [-9.3, -7.6], "free_energy_of_reaction_eV": 0.69}, "900 °C": {"log10_prefactor_per_s": 9.8, "log10_rate_once_there_per_s": 1.3, "log10_rate_at_1_bar_per_s": -2.1, "its_range_over_the_methods": [-3.1, -2.1], "free_energy_of_reaction_eV": 1.42}}}}, {"cell": 1, "atoms_M_and_X": [10, 37], "chosen_for": "being typical", "outcome": "The path has one saddle. The barrier counts from another minimum of the molecule's, which lies 0.09 eV under the path's start.", "over_the_free_gas_and_the_bare_film_eV": {"before the top": {"r²SCAN+rVV10": -0.42, "r²SCAN": -0.26, "rev-vdW-DF2": -0.42, "PBE0-D3(BJ)": -0.43}, "top": {"r²SCAN+rVV10": 2.26, "r²SCAN": 2.45, "rev-vdW-DF2": 2.21, "PBE0-D3(BJ)": 2.32}, "products": {"r²SCAN+rVV10": 0.1, "r²SCAN": 0.28, "rev-vdW-DF2": 0.16, "PBE0-D3(BJ)": 0.14}}, "barrier_eV": {"r²SCAN+rVV10": 2.68, "r²SCAN": 2.71, "rev-vdW-DF2": 2.63, "PBE0-D3(BJ)": 2.75}, "r²SCAN+rVV10": {"zero-point_energies_to_add_eV": {"before the top": 0.03, "top": -0.05, "products": 0.09}, "top's_imaginary_wavenumber_with_the_rest_of_the_film_held_per_cm": 1261, "bare_film": {"M's_neighbours_Å": "O 1.62, O 1.66, C 1.87, C 1.87", "X's_neighbours_Å": "H 1.10, H 1.10, Si 1.87, Si 1.87", "angles_at_X_from_M_degrees": [109, 110, 111], "distances_Å": {"M–X": 1.87}, "Bader_charges": {"M": 3.04, "X": -1.44}, "gap_at_Γ_eV": {"r²SCAN+rVV10": 5.5, "PBE0-D3(BJ)": 7.17}}, "before the top": {"distances_Å": {"M–X": 1.87, "M–Y": 4.24, "Y–H": 1.02, "X–H": 3.65}, "Bader_charges": {"M": 3.04, "X": -1.44, "Y": -1.19, "H": 0.41}, "Y's_neighbours_Å": "H 1.02, H 1.02, H 1.02", "gap_at_Γ_eV": {"r²SCAN+rVV10": 5.21, "PBE0-D3(BJ)": 7.1}}, "top": {"distances_Å": {"M–X": 2.55, "M–Y": 1.89, "Y–H": 1.22, "X–H": 1.43}, "Bader_charges": {"M": 3.04, "X": -1.2, "Y": -1.48, "H": 0.44}, "gap_at_Γ_eV": {"r²SCAN+rVV10": 4.08, "PBE0-D3(BJ)": 5.69}}, "products": {"distances_Å": {"M–X": 4.13, "M–Y": 1.7, "Y–H": 2.79, "X–H": 1.09}, "Bader_charges": {"M": 3.11, "X": -0.72, "Y": -1.67, "H": 0.04}, "Y's_neighbours_Å": "H 1.01, H 1.01, Si 1.70", "gap_at_Γ_eV": {"r²SCAN+rVV10": 4.86, "PBE0-D3(BJ)": 6.67}}, "atoms_about_M_at_the_top_Å": "Si(M) 0.00 0.00 0.00; O 1.31 -0.36 -0.93; O -1.05 0.21 -1.28; C -0.68 -1.28 1.16; N(Y) 1.03 0.83 1.35; H(H) -0.02 1.46 1.47; H 0.15 -1.52 1.83; H -1.39 -0.72 1.80; H 1.72 1.47 0.97; H 1.51 0.17 1.97; C(X) -1.07 2.17 0.82; H -0.61 2.74 -0.01; O -3.33 0.60 -0.19; H -0.98 2.82 1.71; Si -2.85 2.04 0.48; O 3.25 1.41 -0.45; O -3.72 2.18 1.87; C -3.32 3.33 -0.75", "rates": {"25 °C": {"log10_prefactor_per_s": 12.1, "log10_rate_once_there_per_s": -33.2, "log10_rate_at_1_bar_per_s": -33.2, "its_range_over_the_methods": [-35.5, -32.4], "free_energy_of_reaction_eV": 0.63}, "400 °C": {"log10_prefactor_per_s": 10.9, "log10_rate_once_there_per_s": -9.1, "log10_rate_at_1_bar_per_s": -11.5, "its_range_over_the_methods": [-12.9, -11.1], "free_energy_of_reaction_eV": 1.2}, "900 °C": {"log10_prefactor_per_s": 10.5, "log10_rate_once_there_per_s": -1.0, "log10_rate_at_1_bar_per_s": -4.2, "its_range_over_the_methods": [-5.0, -4.0], "free_energy_of_reaction_eV": 1.92}}}}, {"cell": 1, "atoms_M_and_X": [30, 45], "chosen_for": "being typical", "outcome": "The path has one saddle. The barrier counts from another minimum of the molecule's, which lies 0.46 eV under the path's start.", "over_the_free_gas_and_the_bare_film_eV": {"before the top": {"r²SCAN+rVV10": -0.51, "r²SCAN": -0.31, "rev-vdW-DF2": -0.5, "PBE0-D3(BJ)": -0.5}, "top": {"r²SCAN+rVV10": 2.13, "r²SCAN": 2.35, "rev-vdW-DF2": 2.21, "PBE0-D3(BJ)": 2.17}, "products": {"r²SCAN+rVV10": 0.16, "r²SCAN": 0.36, "rev-vdW-DF2": 0.4, "PBE0-D3(BJ)": 0.17}}, "barrier_eV": {"r²SCAN+rVV10": 2.65, "r²SCAN": 2.65, "rev-vdW-DF2": 2.71, "PBE0-D3(BJ)": 2.67}, "r²SCAN+rVV10": {"zero-point_energies_to_add_eV": {"before the top": 0.04, "top": -0.03, "products": 0.08}, "top's_imaginary_wavenumber_with_the_rest_of_the_film_held_per_cm": 1134, "bare_film": {"M's_neighbours_Å": "O 1.64, O 1.65, C 1.85, C 1.86", "X's_neighbours_Å": "H 1.09, H 1.10, Si 1.85, Si 1.85", "angles_at_X_from_M_degrees": [110, 110, 111], "distances_Å": {"M–X": 1.85}, "Bader_charges": {"M": 3.03, "X": -1.45}, "gap_at_Γ_eV": {"r²SCAN+rVV10": 5.5, "PBE0-D3(BJ)": 7.17}}, "before the top": {"distances_Å": {"M–X": 1.85, "M–Y": 4.28, "Y–H": 1.02, "X–H": 3.58}, "Bader_charges": {"M": 3.03, "X": -1.45, "Y": -1.19, "H": 0.39}, "Y's_neighbours_Å": "H 1.02, H 1.02, H 1.02", "gap_at_Γ_eV": {"r²SCAN+rVV10": 5.51, "PBE0-D3(BJ)": 7.21}}, "top": {"distances_Å": {"M–X": 2.29, "M–Y": 1.86, "Y–H": 1.35, "X–H": 1.3}, "Bader_charges": {"M": 3.06, "X": -1.3, "Y": -1.49, "H": 0.38}, "gap_at_Γ_eV": {"r²SCAN+rVV10": 4.66, "PBE0-D3(BJ)": 6.36}}, "products": {"distances_Å": {"M–X": 3.58, "M–Y": 1.7, "Y–H": 2.33, "X–H": 1.08}, "Bader_charges": {"M": 3.11, "X": -0.76, "Y": -1.6, "H": 0.07}, "Y's_neighbours_Å": "H 1.01, H 1.01, Si 1.70", "gap_at_Γ_eV": {"r²SCAN+rVV10": 5.11, "PBE0-D3(BJ)": 6.91}}, "atoms_about_M_at_the_top_Å": "Si(M) 0.00 0.00 0.00; O -0.12 1.35 -0.97; O -0.78 0.69 1.34; N(Y) 1.39 -0.80 -0.93; C -1.13 -1.44 -0.33; H(H) 1.71 -0.71 0.38; C(X) 1.72 -0.08 1.51; H -0.55 -2.37 -0.24; H 1.55 0.99 1.65; H 2.06 -0.17 -1.37; H 1.15 -1.51 -1.62; H -1.96 -1.50 0.38; H 2.81 -0.18 1.42; O -0.65 -0.77 -3.04; Si 1.21 -0.99 3.00; O -0.32 -1.50 3.02; O 1.52 -0.01 4.24; O 2.12 -2.34 3.21; O 3.63 0.04 -2.72", "rates": {"25 °C": {"log10_prefactor_per_s": 12.1, "log10_rate_once_there_per_s": -32.7, "log10_rate_at_1_bar_per_s": -32.7, "its_range_over_the_methods": [-34.3, -32.7], "free_energy_of_reaction_eV": 0.67}, "400 °C": {"log10_prefactor_per_s": 11.0, "log10_rate_once_there_per_s": -8.8, "log10_rate_at_1_bar_per_s": -11.0, "its_range_over_the_methods": [-12.6, -11.0], "free_energy_of_reaction_eV": 1.22}, "900 °C": {"log10_prefactor_per_s": 10.6, "log10_rate_once_there_per_s": -0.7, "log10_rate_at_1_bar_per_s": -4.1, "its_range_over_the_methods": [-5.0, -4.1], "free_energy_of_reaction_eV": 1.91}}}}, {"cell": 2, "atoms_M_and_X": [3, 35], "chosen_for": "a low top", "outcome": "The path has one saddle.", "over_the_free_gas_and_the_bare_film_eV": {"before the top": {"r²SCAN+rVV10": 0.8, "r²SCAN": 1.03, "rev-vdW-DF2": 0.78, "PBE0-D3(BJ)": 0.79}, "top": {"r²SCAN+rVV10": 1.55, "r²SCAN": 1.77, "rev-vdW-DF2": 1.51, "PBE0-D3(BJ)": 1.54}, "products": {"r²SCAN+rVV10": -0.4, "r²SCAN": -0.2, "rev-vdW-DF2": -0.32, "PBE0-D3(BJ)": -0.38}}, "barrier_eV": {"r²SCAN+rVV10": 0.75, "r²SCAN": 0.75, "rev-vdW-DF2": 0.73, "PBE0-D3(BJ)": 0.74}, "r²SCAN+rVV10": {"zero-point_energies_to_add_eV": {"before the top": 0.14, "top": 0.03, "products": 0.08}, "top's_imaginary_wavenumber_with_the_rest_of_the_film_held_per_cm": 340, "bare_film": {"M's_neighbours_Å": "O 1.66, C 1.88, C 1.88, C 1.90", "X's_neighbours_Å": "H 1.10, H 1.10, Si 1.85, Si 1.88", "angles_at_X_from_M_degrees": [103, 112, 120], "distances_Å": {"M–X": 1.88}, "Bader_charges": {"M": 2.91, "X": -1.43}, "gap_at_Γ_eV": {"r²SCAN+rVV10": 5.43, "PBE0-D3(BJ)": 7.13}}, "before the top": {"distances_Å": {"M–X": 2.0, "M–Y": 1.98, "Y–H": 1.02, "X–H": 2.47}, "Bader_charges": {"M": 2.95, "X": -1.33, "Y": -1.39, "H": 0.47}, "Y's_neighbours_Å": "H 1.02, H 1.02, H 1.03, Si 1.98", "gap_at_Γ_eV": {"r²SCAN+rVV10": 4.37, "PBE0-D3(BJ)": 6.01}}, "top": {"distances_Å": {"M–X": 2.71, "M–Y": 1.85, "Y–H": 1.07, "X–H": 1.86}, "Bader_charges": {"M": 2.96, "X": -1.21, "Y": -1.51, "H": 0.53}, "gap_at_Γ_eV": {"r²SCAN+rVV10": 3.03, "PBE0-D3(BJ)": 4.62}}, "products": {"distances_Å": {"M–X": 3.37, "M–Y": 1.7, "Y–H": 2.57, "X–H": 1.09}, "Bader_charges": {"M": 3.01, "X": -0.76, "Y": -1.68, "H": 0.06}, "Y's_neighbours_Å": "H 1.01, H 1.02, Si 1.70", "gap_at_Γ_eV": {"r²SCAN+rVV10": 4.82, "PBE0-D3(BJ)": 6.66}}, "atoms_about_M_at_the_top_Å": "Si(M) 0.00 0.00 0.00; O 0.75 1.36 -0.48; N(Y) 1.03 -0.99 1.18; C -1.81 0.25 0.33; C 0.21 -1.16 -1.49; H(H) 1.02 -0.25 1.94; H -1.92 1.34 0.17; H 0.51 -1.83 1.49; H -2.38 -0.22 -0.48; H 1.96 -1.26 0.84; H 0.06 -2.20 -1.15; H -0.58 -0.98 -2.23; C(X) 0.23 1.39 2.32; H -0.36 2.14 1.78; H 1.22 1.80 2.51; Si -0.64 0.80 3.75; O -2.19 0.44 3.28; O 0.00 -0.67 4.27; H 1.49 -3.26 2.78", "rates": {"25 °C": {"log10_prefactor_per_s": 14.4, "log10_rate_once_there_per_s": 1.7, "log10_rate_at_1_bar_per_s": -21.5, "its_range_over_the_methods": [-25.3, -21.0], "free_energy_of_reaction_eV": 0.12}, "400 °C": {"log10_prefactor_per_s": 13.7, "log10_rate_once_there_per_s": 8.0, "log10_rate_at_1_bar_per_s": -6.7, "its_range_over_the_methods": [-8.4, -6.5], "free_energy_of_reaction_eV": 0.68}, "900 °C": {"log10_prefactor_per_s": 13.5, "log10_rate_once_there_per_s": 10.2, "log10_rate_at_1_bar_per_s": -1.5, "its_range_over_the_methods": [-2.5, -1.4], "free_energy_of_reaction_eV": 1.38}}}}, {"cell": 2, "atoms_M_and_X": [5, 37], "chosen_for": "low products", "outcome": "The path has one saddle. The barrier counts from another minimum of the molecule's, which lies 0.16 eV under the path's start.", "over_the_free_gas_and_the_bare_film_eV": {"before the top": {"r²SCAN+rVV10": -0.46, "r²SCAN": -0.26, "rev-vdW-DF2": -0.44, "PBE0-D3(BJ)": -0.47}, "top": {"r²SCAN+rVV10": 1.9, "r²SCAN": 2.1, "rev-vdW-DF2": 1.93, "PBE0-D3(BJ)": 1.86}, "products": {"r²SCAN+rVV10": -0.66, "r²SCAN": -0.46, "rev-vdW-DF2": -0.58, "PBE0-D3(BJ)": -0.67}}, "barrier_eV": {"r²SCAN+rVV10": 2.35, "r²SCAN": 2.37, "rev-vdW-DF2": 2.37, "PBE0-D3(BJ)": 2.33}, "r²SCAN+rVV10": {"zero-point_energies_to_add_eV": {"before the top": 0.04, "top": -0.01, "products": 0.07}, "top's_imaginary_wavenumber_with_the_rest_of_the_film_held_per_cm": 712, "bare_film": {"M's_neighbours_Å": "O 1.62, O 1.64, O 1.64, C 1.84", "X's_neighbours_Å": "H 1.10, H 1.10, Si 1.84, Si 1.90", "angles_at_X_from_M_degrees": [106, 111, 117], "distances_Å": {"M–X": 1.84}, "Bader_charges": {"M": 3.15, "X": -1.39}, "gap_at_Γ_eV": {"r²SCAN+rVV10": 5.43, "PBE0-D3(BJ)": 7.13}}, "before the top": {"distances_Å": {"M–X": 1.84, "M–Y": 4.7, "Y–H": 1.02, "X–H": 4.15}, "Bader_charges": {"M": 3.15, "X": -1.43, "Y": -1.19, "H": 0.4}, "Y's_neighbours_Å": "H 1.02, H 1.02, H 1.02", "gap_at_Γ_eV": {"r²SCAN+rVV10": 4.95, "PBE0-D3(BJ)": 6.85}}, "top": {"distances_Å": {"M–X": 2.69, "M–Y": 1.83, "Y–H": 1.11, "X–H": 1.68}, "Bader_charges": {"M": 3.18, "X": -1.2, "Y": -1.51, "H": 0.51}, "gap_at_Γ_eV": {"r²SCAN+rVV10": 3.34, "PBE0-D3(BJ)": 4.9}}, "products": {"distances_Å": {"M–X": 3.94, "M–Y": 1.7, "Y–H": 2.76, "X–H": 1.09}, "Bader_charges": {"M": 3.22, "X": -0.81, "Y": -1.61, "H": 0.06}, "Y's_neighbours_Å": "H 1.02, H 1.02, Si 1.70", "gap_at_Γ_eV": {"r²SCAN+rVV10": 5.2, "PBE0-D3(BJ)": 6.94}}, "atoms_about_M_at_the_top_Å": "Si(M) 0.00 0.00 0.00; O -0.76 1.33 -0.47; O 1.44 0.44 0.59; O 0.40 -0.91 -1.31; N(Y) -1.39 -1.07 0.51; H(H) -1.56 -0.39 1.38; H -2.08 -1.22 -0.24; H -1.16 -1.97 0.95; C(X) -0.72 0.45 2.56; H 0.32 0.76 2.75; H -0.93 -0.39 3.23; Si -1.84 1.81 2.93; O -1.52 3.11 1.93; H -3.81 0.67 1.91; O -1.56 -3.61 1.99", "rates": {"25 °C": {"log10_prefactor_per_s": 11.9, "log10_rate_once_there_per_s": -27.9, "log10_rate_at_1_bar_per_s": -27.9, "its_range_over_the_methods": [-30.3, -27.5], "free_energy_of_reaction_eV": -0.17}, "400 °C": {"log10_prefactor_per_s": 11.1, "log10_rate_once_there_per_s": -6.6, "log10_rate_at_1_bar_per_s": -9.0, "its_range_over_the_methods": [-10.6, -8.8], "free_energy_of_reaction_eV": 0.37}, "900 °C": {"log10_prefactor_per_s": 10.8, "log10_rate_once_there_per_s": 0.7, "log10_rate_at_1_bar_per_s": -2.8, "its_range_over_the_methods": [-3.7, -2.6], "free_energy_of_reaction_eV": 1.04}}}}, {"cell": 3, "atoms_M_and_X": [8, 45], "chosen_for": "being typical", "outcome": "The path has one saddle.", "over_the_free_gas_and_the_bare_film_eV": {"before the top": {"r²SCAN+rVV10": -0.26, "r²SCAN": -0.06, "rev-vdW-DF2": -0.16, "PBE0-D3(BJ)": -0.24}, "top": {"r²SCAN+rVV10": 2.33, "r²SCAN": 2.57, "rev-vdW-DF2": 2.19, "PBE0-D3(BJ)": 2.43}, "products": {"r²SCAN+rVV10": 0.34, "r²SCAN": 0.59, "rev-vdW-DF2": 0.3, "PBE0-D3(BJ)": 0.46}}, "barrier_eV": {"r²SCAN+rVV10": 2.6, "r²SCAN": 2.63, "rev-vdW-DF2": 2.35, "PBE0-D3(BJ)": 2.67}, "r²SCAN+rVV10": {"zero-point_energies_to_add_eV": {"before the top": 0.08, "top": -0.03, "products": 0.1}, "top's_imaginary_wavenumber_with_the_rest_of_the_film_held_per_cm": 1024, "bare_film": {"M's_neighbours_Å": "O 1.63, O 1.64, C 1.87, C 1.88", "X's_neighbours_Å": "H 1.10, H 1.10, Si 1.87, Si 1.87", "angles_at_X_from_M_degrees": [108, 108, 120], "distances_Å": {"M–X": 1.87}, "Bader_charges": {"M": 3.03, "X": -1.44}, "gap_at_Γ_eV": {"r²SCAN+rVV10": 5.35, "PBE0-D3(BJ)": 7.01}}, "before the top": {"distances_Å": {"M–X": 1.87, "M–Y": 4.33, "Y–H": 1.02, "X–H": 5.01}, "Bader_charges": {"M": 3.03, "X": -1.44, "Y": -1.2, "H": 0.4}, "Y's_neighbours_Å": "H 1.02, H 1.02, H 1.02", "gap_at_Γ_eV": {"r²SCAN+rVV10": 5.36, "PBE0-D3(BJ)": 7.05}}, "top": {"distances_Å": {"M–X": 2.49, "M–Y": 1.9, "Y–H": 1.15, "X–H": 1.53}, "Bader_charges": {"M": 3.07, "X": -1.24, "Y": -1.48, "H": 0.49}, "gap_at_Γ_eV": {"r²SCAN+rVV10": 3.69, "PBE0-D3(BJ)": 5.24}}, "products": {"distances_Å": {"M–X": 3.13, "M–Y": 1.72, "Y–H": 2.08, "X–H": 1.09}, "Bader_charges": {"M": 3.14, "X": -0.74, "Y": -1.62, "H": 0.05}, "Y's_neighbours_Å": "H 1.01, H 1.01, Si 1.72", "gap_at_Γ_eV": {"r²SCAN+rVV10": 5.17, "PBE0-D3(BJ)": 6.95}}, "atoms_about_M_at_the_top_Å": "Si(M) 0.00 0.00 0.00; O -1.49 0.61 0.24; O -0.02 -1.61 -0.27; N(Y) 1.55 0.55 0.93; C 0.69 0.76 -1.60; H(H) 1.09 -0.09 1.77; H 1.32 -0.03 -2.04; H 1.40 1.55 -1.32; H 1.52 1.53 1.23; C(X) -0.20 -0.60 2.41; H 2.45 0.39 0.46; H -1.22 -0.89 2.14; H -0.30 0.23 3.13; Si 0.60 -2.08 3.06; O 2.24 -1.88 3.18; H 4.27 0.42 1.85; O -0.01 -2.37 4.59", "rates": {"25 °C": {"log10_prefactor_per_s": 13.9, "log10_rate_once_there_per_s": -29.9, "log10_rate_at_1_bar_per_s": -33.5, "its_range_over_the_methods": [-37.4, -31.0], "free_energy_of_reaction_eV": 0.88}, "400 °C": {"log10_prefactor_per_s": 12.8, "log10_rate_once_there_per_s": -6.6, "log10_rate_at_1_bar_per_s": -11.8, "its_range_over_the_methods": [-13.6, -10.7], "free_energy_of_reaction_eV": 1.45}, "900 °C": {"log10_prefactor_per_s": 12.5, "log10_rate_once_there_per_s": 1.3, "log10_rate_at_1_bar_per_s": -4.2, "its_range_over_the_methods": [-5.2, -3.6], "free_energy_of_reaction_eV": 2.16}}}}], "run_times": ["r²SCAN+rVV10 relaxation of the film alone, in VASP, 3 runs (128 atoms): 240 to 320 s each on 16 vCPUs (AMD EPYC, Intel Xeon).", "a search for the reaction's paths with the learned potential PET-MAD and D3(BJ), 3 runs (132 atoms): 4,380 to 6,223 s each on 8 vCPUs (AMD EPYC).", "r²SCAN+rVV10 search for the saddle and its two sides, in VASP, with the learned potential PET-MAD choosing the steps, 6 runs (132 atoms): 1,661 to 3,146 s each on 16 vCPUs (AMD EPYC, Intel Xeon).", "r²SCAN+rVV10 relaxation of the products, in VASP, with the learned potential PET-MAD choosing the steps, 6 runs (132 atoms): 151 to 380 s each on 16 vCPUs (AMD EPYC, Intel Xeon).", "single points in r²SCAN+rVV10, then rev-vdW-DF2, then r²SCAN, then PBE0-D3(BJ), in VASP, 22 runs (4 to 132 atoms): 165 to 2,111 s each on 16 vCPUs (AMD EPYC, Intel Xeon).", "r²SCAN+rVV10 vibrations of the reacting atoms, by finite differences, in VASP, 24 runs (128 to 132 atoms): 810 to 4,980 s each on 16 vCPUs (AMD EPYC, Intel Xeon).", "r²SCAN+rVV10 single points with no spin, opposed spins and as a triplet, in VASP, 12 runs (132 atoms): 394 to 1,327 s each on 16 vCPUs (AMD EPYC, Intel Xeon).", "r²SCAN+rVV10 relaxation of the film once the gas is taken out, in VASP, with the learned potential PET-MAD choosing the steps, 6 runs (128 atoms): 200 to 467 s each on 16 vCPUs (AMD EPYC, Intel Xeon).", "r²SCAN+rVV10 relaxation and vibrations of the free gas, in VASP (4 atoms): 650 s on 16 vCPUs (Intel Xeon)."]}